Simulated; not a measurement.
{"formula": "TlPmGeS4", "space_group": "P2_1/m", "property": "orbital make-up of the electronic states", "method": {"name": "r²SCAN+rVV10, with Löwdin's projections of the states", "program": "our DFT code", "known_error": "In our tests on 61 crystals, our DFT code and VASP agreed within 0.05 eV on a centre and 1 point on a share nine times in ten, but another choice of orbitals often changes a share by 10 to 60% of itself, and typically moves a centre by 0.1 eV, or by 0.3 for an early metal's d and 0.7 for a metal's p."}, "notes": ["Our DFT code projects the states on free atoms' orbitals, made orthogonal by Löwdin's method, and our own script averages over energy, so counts and shares are approximate.", "A shell's centre is the mean energy of the middle 80% of its filled states, over all its element's atoms, and its marks are the means around their 10% and 90% points. Its count includes its share of the bonds, so a formally empty shell has one too.", "Energies are from the valence-band top, and states are counted down to −17 eV. A shell may have gaps between its marks, so its centre is a mean and needn't be a level. Weight in a distant band can pull a mark far out, and the centre too.", "The shares of the highest filled and the lowest empty state are means over any states that are degenerate with them. Those within 0.3 eV can differ, since a flatter band nearby can outweigh that state.", "The rest of the states lies in shells that aren't named, such as most elements' outer s, or in no orbital, as between the atoms. Most metals' empty p shells aren't projected on, so their neighbours' counts and shares take in part of that weight.", "The d shell of Pm is wide enough to take in part of the neighbours' states, so its weight in the filled states can be too high.", "These states are calculated without spin–orbit coupling, which would split Tl 6p.", "The remaining notes are on the crystal's structure and ground state.", "Pm is calculated as trivalent, with its 4f electrons held in the core, so their moment and levels are left out. Its PAW file is pslibrary's, regenerated with an added f projector that was set by agreement with VASP.", "The gap in r²SCAN+rVV10 is usually too narrow, but the 4f levels that are left out, above all Pr's and Tb's, can really lie inside a wide gap, and make the real one narrower still.", "The ground state's values with spin–orbit coupling are our DFT code's without it, plus the changes that VASP finds in r²SCAN, since our DFT code can't add it with our PAW files that hold 4f electrons in the core."], "values": {"filled_shells": {"Tl 6s": {"electrons_per_atom": 1.9, "centre_eV": -3.73, "lower_mark_eV": -5.2, "upper_mark_eV": -0.8}, "Tl 6p": {"electrons_per_atom": 0.8, "centre_eV": null, "lower_mark_eV": null, "upper_mark_eV": -1.0}, "Pm 5d": {"electrons_per_atom": 1.7, "centre_eV": null, "lower_mark_eV": null, "upper_mark_eV": -0.9}, "Ge 4s": {"electrons_per_atom": 1.1, "centre_eV": -9.92, "lower_mark_eV": -13.8, "upper_mark_eV": -6.3}, "Ge 4p": {"electrons_per_atom": 2.2, "centre_eV": null, "lower_mark_eV": null, "upper_mark_eV": -2.6}, "S 3p": {"electrons_per_atom": 4.6, "centre_eV": -1.95, "lower_mark_eV": -4.7, "upper_mark_eV": -0.5}}, "shares_within_0.3_eV_of_the_valence_band_top_percent": {"S 3p": 88, "Tl 6s": 7, "Pm 5d": 2, "Tl 6p": 1, "the rest": 2}, "shares_within_0.3_eV_of_the_conduction_band_bottom_percent": {"Pm 5d": 32, "Ge 4s": 22, "S 3p": 20, "Tl 6p": 15, "Ge 4p": 1, "the rest": 8}, "shares_of_the_highest_filled_state_percent": {"S 3p": 96, "Pm 5d": 1, "Tl 6p": 1, "the rest": 2}, "shares_of_the_lowest_empty_state_percent": {"Pm 5d": 36, "S 3p": 24, "Ge 4s": 22, "Tl 6p": 9, "Ge 4p": 1, "the rest": 8}}, "structure": {"cell": {"a": 6.539, "b": 6.583, "c": 8.583, "beta": 107.87}, "sites": [["Tl", "2e", 0.2387, 0.25, 0.4341], ["Pm", "2e", 0.267, 0.25, 0.944], ["Ge", "2e", 0.7174, 0.25, 0.8146], ["S", "2e", 0.9168, 0.25, 0.0756], ["S", "2e", 0.9146, 0.25, 0.6505], ["S", "4f", 0.5076, 0.0088, 0.2213]], "relaxed_in": "r²SCAN+rVV10", "starting_structure": "a calculated one from the Alexandria database"}, "ground_state": {"method": "r²SCAN+rVV10", "program": "our DFT code", "energy_above_hull_meV_per_atom": 0, "magnetic_order_without_4f_moments": "none"}, "notes_on_the_results": {"notes": ["Part of Tl 6p lies far down, among the s bands, which pull its lower mark down to −12.7 eV, and can pull its centre too, which comes out at −4.26 eV, so neither is given as a value.", "Part of Pm 5d lies far down, among the s bands, which pull its lower mark down to −11.3 eV, and can pull its centre too, which comes out at −3.09 eV, so neither is given as a value.", "Part of Ge 4p lies far down, among the s bands, which pull its lower mark down to −12.1 eV, and can pull its centre too, which comes out at −6.23 eV, so neither is given as a value."]}, "run_times": {"this_property": ["Our DFT code, r²SCAN+rVV10 single point with density of states (14 atoms, 48 k-points, 567-point k-mesh for the density of states): 40 s on 16 vCPUs (Intel Xeon)."]}}